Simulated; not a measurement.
{"series": "The coherent twin boundary through the anions on (1 1 1) in rock-salt crystals", "what_changes": "the crystal", "about": "These values are gathered from the members' own records, and the series may have further members that aren't given here. A pair of members is compared in the methods that have both. The methods disagree on it if two put it in opposite orders, each by more than any stated margin, and it's otherwise too close to tell if one is within that margin. Signs are counted likewise. A percentage is null where the mean size is within the margin. Agreement between methods doesn't show that they're right.", "quantities": [{"quantity": "the fault's energy, in mJ/m²", "methods_and_checks": ["r²SCAN relaxed a member in the DFT code, with plane waves and PAW, and any other functional is a single point on that structure, scaled to its own volume but for HSE06 and TASK. Boundaries of this sort haven't been checked against measurements."], "members": [{"member": "MgO", "r2SCAN": 692.0, "HSE06": 686.0, "PBEsol": 661.0, "LDA": 687.0}, {"member": "ScN", "r2SCAN": 1296.0, "HSE06": 1334.0, "PBEsol": 1337.0, "LDA": 1396.0}, {"member": "TiC", "r2SCAN": 1702.0, "PBEsol": 1769.0, "RPBE": 1557.0, "LDA": 1860.0}, {"member": "TiN", "r2SCAN": 673.0, "PBEsol": 698.0, "RPBE": 597.0, "LDA": 734.0}, {"member": "ZrC", "r2SCAN": 1893.0, "PBEsol": 1966.0, "RPBE": 1771.0, "LDA": 2034.0}, {"member": "ZrN", "r2SCAN": 1022.0, "PBEsol": 1090.0, "RPBE": 955.0, "LDA": 1131.0}, {"member": "NbC", "r2SCAN": 648.0, "PBEsol": 710.0, "RPBE": 599.0, "LDA": 749.0}, {"member": "HfC", "r2SCAN": 1859.0, "PBEsol": 1914.0, "RPBE": 1713.0, "LDA": 1994.0}, {"member": "HfN", "r2SCAN": 998.0, "PBEsol": 1056.0, "RPBE": 931.0, "LDA": 1091.0}, {"member": "TaC", "r2SCAN": 492.0, "PBEsol": 557.0, "RPBE": 466.0, "LDA": 587.0}, {"member": "PbS", "r2SCAN": 150.0, "HSE06": 152.0, "PBEsol": 148.0, "LDA": 159.0}, {"member": "PbSe", "r2SCAN": 112.0, "HSE06": 113.0, "PBEsol": 110.0, "LDA": 120.0}, {"member": "PbTe", "r2SCAN": 68.5, "HSE06": 69.5, "PBEsol": 69.2, "LDA": 77.7}], "agreement": {"margin": 2.0, "all methods": {"on_each_member's_sign": {"agree": 13, "disagree": 0}, "on_each_pair's_order": {"agree": 75, "disagree": 3}}, "PBEsol against r2SCAN": {"on_each_member's_sign": {"agree": 13, "disagree": 0}, "on_each_pair's_order": {"agree": 75, "disagree": 3}, "mean_difference": 36.9, "mean_absolute_difference_as_percent_of_the_mean_size": 4.7, "mean_absolute_difference_in_changes_between_members_as_percent_of_their_mean_size": 5.2}, "LDA against r2SCAN": {"on_each_member's_sign": {"agree": 13, "disagree": 0}, "on_each_pair's_order": {"agree": 75, "disagree": 3}, "mean_difference": 78.0, "mean_absolute_difference_as_percent_of_the_mean_size": 8.8, "mean_absolute_difference_in_changes_between_members_as_percent_of_their_mean_size": 8.6}, "RPBE against r2SCAN": {"on_each_member's_sign": {"agree": 8, "disagree": 0}, "on_each_pair's_order": {"agree": 27, "disagree": 0, "too_close_to_tell": 1}, "mean_difference": -87.2, "mean_absolute_difference_as_percent_of_the_mean_size": 7.5, "mean_absolute_difference_in_changes_between_members_as_percent_of_their_mean_size": 7.9}, "HSE06 against r2SCAN": {"on_each_member's_sign": {"agree": 5, "disagree": 0}, "on_each_pair's_order": {"agree": 10, "disagree": 0}, "mean_difference": 7.2, "mean_absolute_difference_as_percent_of_the_mean_size": 2.1, "mean_absolute_difference_in_changes_between_members_as_percent_of_their_mean_size": 2.9}}}, {"quantity": "the narrowing of the gap in the repeated cell, in eV", "methods_and_checks": ["Repeating the fault confines an edge that it doesn't bind, which lessens a narrowing or makes it negative. A lone fault has no such part. r²SCAN relaxed a member in the DFT code, with plane waves and PAW, and any other functional is a single point on that structure, scaled to its own volume but for HSE06 and TASK. Against 12 measured falls of an exciton's energy at stacking faults, HSE06's narrowing had a median error of 23% (0.03 eV). It was within 15% for six of seven faults in 4H-SiC and 78% too large for the (4,1) fault, and 31 to 52% too small in GaN, ZnO and GaAs. Other boundaries' levels weren't checked. Cells half as long again moved five narrowings by 0.02 eV (14%) on average, and more than doubled 3C-SiC's, which is polar."], "members": [{"member": "MgO", "HSE06": 0.357, "r2SCAN": 0.364, "TASK": 0.385}, {"member": "ScN", "HSE06": 0.055, "r2SCAN": 0.047, "TASK": 0.062}, {"member": "PbS", "HSE06": 0.067, "r2SCAN": 0.056, "TASK": 0.066}, {"member": "PbSe", "HSE06": 0.082, "r2SCAN": 0.072, "TASK": 0.084}, {"member": "PbTe", "HSE06": 0.093, "r2SCAN": 0.085, "TASK": 0.102}], "agreement": {"margin": 0.01, "all methods": {"on_each_member's_sign": {"agree": 5, "disagree": 0}, "on_each_pair's_order": {"agree": 9, "disagree": 0, "too_close_to_tell": 1}}, "r2SCAN against HSE06": {"on_each_member's_sign": {"agree": 5, "disagree": 0}, "on_each_pair's_order": {"agree": 9, "disagree": 0, "too_close_to_tell": 1}, "mean_difference": -0.006, "mean_absolute_difference_as_percent_of_the_mean_size": 6.7, "mean_absolute_difference_in_changes_between_members_as_percent_of_their_mean_size": 6.0}, "TASK against HSE06": {"on_each_member's_sign": {"agree": 5, "disagree": 0}, "on_each_pair's_order": {"agree": 9, "disagree": 0, "too_close_to_tell": 1}, "mean_difference": 0.009, "mean_absolute_difference_as_percent_of_the_mean_size": 7.2, "mean_absolute_difference_in_changes_between_members_as_percent_of_their_mean_size": 10.3}}}]}